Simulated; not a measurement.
{"formula": "CaTaIr2", "space_group": "P4/mmm", "property": "Mössbauer parameters", "of": {"nucleus": "193Ir"}, "method": {"name": "r²SCAN", "program": "dft", "known_error": "These runs use's own PAW data, which differ from the ground state's."}, "notes": ["Spin–orbit coupling is left out, which can move the gradients at and beside Ta and Ir. In our tests it moved some heavy elements' by next to nothing, and Bi's in Bi₂Se₃ by over half."], "structure": {"cell": {"a": 3.131, "c": 7.473}, "sites": [["Ca", "1a", 0, 0, 0], ["Ta", "1b", 0, 0, 0.5], ["Ir", "2h", 0.5, 0.5, 0.2977]], "relaxed_in": "r²SCAN", "starting_structure": "a calculated one from the Alexandria database"}, "values": {"sites": {"Ir": {"isomer_shift_mm_per_s": 1.09, "quadrupole_splitting_mm_per_s": -1.14, "Vzz_1e21_V_per_m2": -7.42, "asymmetry": 0, "Vzz_axis": "along c"}}}, "ground_state": {"method": "r²SCAN", "program": "dft", "energy_above_hull_meV_per_atom": 71, "magnetic_order": "none"}, "notes_on_the_results": {"notes": ["The parameters are for atoms at rest. Velocities are for the γ ray of 73 keV. The splitting has the sign of eQVzz, for the ground level's tabulated quadrupole moment Q of +751 mb (Stone, IAEA, INDC(NDS)-0833, 2021).", "By Löwdin's projections in the DFT code, Ir's d orbitals hold 8.03 electrons, and dxy + dx²−y² − (dxz + dyz)/2 − dz² is −0.19, with z along the axis of Vzz. These counts move charge from anions to cations, so they compare only between sites with like neighbours, and to about 0.03 electron. A positive imbalance makes Vzz more positive, but uneven p orbitals, which aren't counted, often outweigh it.", "The isomer shift is against Ir metal, from the density at the nucleus by a straight line that is fitted to the measured shifts of 7 sites. So few sites make the known error itself unsure, and five of them are complex ions, which we calculated in salts of our own choice."]}, "run_times": {"this_property": ["r²SCAN single point with electric field gradients (4 atoms, 13,520 k-points): 2.4 min on 4 vCPUs (Intel Xeon).", "r²SCAN single point with electric field gradients on a coarser k-mesh as a check (4 atoms, 5,408 k-points): 46 s on 4 vCPUs (Intel Xeon).", "r²SCAN single point (4 atoms, 2,700 k-points): 21 s on 4 vCPUs (Intel Xeon).", "Together these used 14 vCPU-minutes."]}}